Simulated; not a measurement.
{"formula": "CaIr2O6", "space_group": "P-31m", "property": "pair of antisites", "of": {"defect": "Ca and Ir on each other's sites", "charge": 0}, "method": {"name": "r²SCAN supercell, relaxed in a fixed cell", "program": "dft", "known_error": "It wasn't checked against measurement; in our tests larger cells changed it by up to 0.52 eV, and may change it by more where the two atoms aren't neighbours or leave their sites."}, "notes": ["Those differ slightly, which adds to the error of any difference between the runs, and can by itself fail a check.", "Two nearby atoms of unlike elements, from among Ca and Ir, were exchanged in an antiferromagnetic supercell of 72 atoms that repeats every 10.3 Å, and all atoms were relaxed in the fixed cell.", "Only the neutral defect was calculated, though in a crystal with a gap a charged one may cost less.", "The values leave out spin–orbit coupling.", "The remaining notes are on the crystal's structure and ground state.", "The ground state's two gaps alone don't show whether spin–orbit coupling has inverted the bands.", "With spin–orbit coupling a gap in r²SCAN is usually too narrow, unless the bands are inverted, so it needn't be nearer the real one than the gap without.", "The magnetic orders were compared without spin–orbit coupling, which is strong on Ir, and can change which is lowest.", "r²SCAN can choose the wrong magnetic order, or give one to a crystal that really has none."], "caution": "The crystal's structure or ground state is in some doubt; see the notes after the results.", "values": {"energy_to_exchange_two_nearby_atoms_eV": 3.93}, "structure": {"cell": {"a": 5.214, "c": 4.92}, "sites": [["Ca", "1a", 0, 0, 0], ["Ir", "2d", "1/3", "2/3", 0.5], ["O", "6k", 0.3651, 0, 0.2882]], "relaxed_in": "r²SCAN", "starting_structure": "a calculated one, made by putting other elements into a structure from the Materials Project or the Crystallography Open Database and relaxing it with the learned potential PET-OMat"}, "ground_state": {"method": "r²SCAN", "program": "dft", "energy_above_hull_meV_per_atom": 15, "magnetic_order": "antiferromagnetic", "kind_of_order_is_decided_in_this_method": false}, "notes_on_the_results": {"notes": ["The cheapest pair is Ca–Ir (3.87 Å), whose exchange takes 3.93 eV.", "The mean distance to the atoms that were nearest to each site goes from 2.37 to 2.08 Å with Ir on Ca's site (6 O, which end at 2.01 to 2.16 Å) and from 1.96 to 2.26 Å with Ca on Ir's site (6 O). The distances that shorten by 0.4 Å or more, to under 3.6 Å, are 1 Ir–O from 3.67 to 3.18 Å, 1 O–O from 3.29 to 2.83 Å, 5 O–O from 3.42 to 2.88 Å and 1 O–O from 3.41 to 3.00 Å.", "The exchanged atoms' moments: Ir +0.1 μB, against −0.7 on its own site. Each is counted in a sphere whose size follows the atom's shortest bond, so part of a change can come from that. It has a net moment of 2.00 μB. The crystal's gap in r²SCAN is 0.47 eV, and the swap leaves 2.0 empty states in it, about 0.3 eV above the valence band.", "One Ca lies 6.5 Å away, about as far as the supercell reaches, yet its bond to one O, which is 4.8 Å from the defect, goes from 2.38 to 2.51 Å. So the distortion may be that of the defect and its copies together, and a lone one's may differ. A learned potential (PET-OMat) gave DFT its first guesses, and found no other low minimum by pushing the atoms around this pair, leaving aside any in which it goes back. Also relaxed: Ca–Ir (3.93 Å), 0.08 eV higher; Ca–Ir (3.86 Å), 0.13 eV higher.", "The remaining notes are on the crystal's structure and ground state.", "Another structure of this formula, one built by analogy with a form of CaTa₂O₆, in space group Pnma, lies 11 meV per atom below the crystal.", "The magnetic order is undecided, since the states that were compared may fill their orbitals differently.", "In its magnetic order, a distortion strains the crystal by up to 1.4% and shifts atoms by up to 0.02 Å, which is averaged out in the structure that is given.", "Without a U, the gap in r²SCAN of a compound with moments on an open d shell can be several times too narrow.", "By the formula's charges, its Ir has four 5d electrons, and in an octahedron spin–orbit coupling usually leaves such an ion with no moment (J = 0). So the real crystal may well have no moments on Ir, and no order of them. In our tests K₂OsBr₆ and Ba₂YIrO₆ kept their moments even with the coupling, though both are really non-magnetic (Warzanowski et al., doi:10.1103/PhysRevB.108.125120, 2023; and Hammerath et al., arXiv:1707.06027, 2017)."]}, "run_times": {"this_property": ["The learned potential PET-OMat, relaxations of a supercell with an antisite pair (72 atoms, 3 defect positions): 99 s on 16 vCPUs (AMD EPYC).", "r²SCAN relaxation in a fixed cell, 3 runs (72 atoms, 18 k-points, spin-polarised): from 2.4 min (7 steps) to 6.2 min (12 steps) on 16 vCPUs (AMD EPYC), summing to 14 min.", "r²SCAN single point, 14 runs (spin-polarised): from 8 s (18 atoms, 72 k-points) to 4.2 min (72 atoms, 48 k-points) on 16 vCPUs (AMD EPYC), summing to 27 min.", "r²SCAN relaxation in a fixed cell, with its SCF unconverged, 2 runs (72 atoms, 18 k-points, spin-polarised): 15 min and 36 min (7 steps) on 16 vCPUs (AMD EPYC).", "r²SCAN relaxation in a fixed cell, 2 runs (72 atoms, 18 k-points, spin-polarised): 49 min (7 steps) and 1.8 h (14 steps) on 32 vCPUs (AMD EPYC).", "Together these used 110 vCPU-hours.", "Its runs, timed or not, include those on the perfect crystal."]}}